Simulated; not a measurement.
{"formula": "Mn2Co2Pd2GaAl", "space_group": "P-4m2", "property": "orbital make-up of the electronic states", "method": {"name": "r²SCAN, with Löwdin's projections of the states", "program": "our DFT code", "known_error": "In our tests on 61 crystals, our DFT code and VASP agreed within 0.05 eV on a centre and 1 point on a share nine times in ten, but another choice of orbitals often changes a share by 10 to 60% of itself, and typically moves a centre by 0.1 eV, or by 0.3 for an early metal's d and 0.7 for a metal's p."}, "notes": ["Our DFT code projects the states on free atoms' orbitals, made orthogonal by Löwdin's method, and our own script averages over energy, so counts and shares are approximate.", "A shell's centre is the mean energy of the middle 80% of its filled states, over all its element's atoms, and its marks are the means around their 10% and 90% points. Its count includes its share of the bonds, so a formally empty shell has one too.", "Energies are from the Fermi level, and states are counted down to −12 eV, or −17 for Ga 4s, Ga 4p and Al 3p. A shell may have gaps between its marks, so its centre is a mean and needn't be a level. Weight in a distant band can pull a mark far out, and the centre too.", "Densities of states are of both spins, and are converged to about 5%, except beside narrow peaks and in dips. Those at the Fermi level are averaged over about 0.1 eV, so beside a steep edge they take in its tail.", "The rest of the states lies in shells that aren't named, such as most elements' outer s, or in no orbital, as between the atoms. Most metals' empty p shells aren't projected on, so their neighbours' counts and shares take in part of that weight.", "The remaining notes are on the crystal's structure and ground state.", "r²SCAN puts the magnetic metals Cr, Fe and Co too low in energy beside many of their compounds, so one that has been made can seem unstable, most of all where that element is among its competing phases.", "r²SCAN can give a metal moments that are too large, or that the real one lacks, and can choose the wrong order."], "values": {"filled_shells": {"Mn 3d": {"electrons_per_atom": 5.6, "centre_eV": -2.57, "lower_mark_eV": -4.7, "upper_mark_eV": -1.0}, "Co 3d": {"electrons_per_atom": 7.9, "centre_eV": -1.87, "lower_mark_eV": -3.9, "upper_mark_eV": -0.8}, "Pd 4d": {"electrons_per_atom": 9.3, "centre_eV": -4.01, "lower_mark_eV": -5.5, "upper_mark_eV": -1.9}, "Ga 4s": {"electrons_per_atom": 1.2, "centre_eV": -7.3, "lower_mark_eV": -9.2, "upper_mark_eV": -2.3}, "Ga 4p": {"electrons_per_atom": 2.7, "centre_eV": -3.6, "lower_mark_eV": -6.3, "upper_mark_eV": -0.8}, "Al 3p": {"electrons_per_atom": 2.6, "centre_eV": -3.55, "lower_mark_eV": -6.2, "upper_mark_eV": -0.8}}, "states_at_the_fermi_level_per_eV_per_atom": 0.26, "mean_states_per_eV_per_atom_in_ranges_from_the_fermi_level": {"−1.5 to 0 eV": 0.95, "−0.3 to 0 eV": 0.31, "0 to 0.3 eV": 0.21, "0 to 1.5 eV": 0.36}, "shares_at_the_fermi_level_percent": {"Mn 3d": 25, "Co 3d": 22, "Ga 4p": 12, "Al 3p": 11, "Pd 4d": 10, "Ga 4s": 2, "the rest": 18}, "states_at_the_fermi_level_per_eV_per_atom_of_its_element": {"Mn 3d": 0.26, "Co 3d": 0.23, "Pd 4d": 0.1, "Ga 4s": 0.036, "Ga 4p": 0.24, "Al 3p": 0.23}}, "structure": {"cell": {"a": 4.217, "c": 5.951}, "sites": [["Mn", "1a", 0, 0, 0], ["Mn", "1c", 0.5, 0.5, 0.5], ["Co", "2g", 0, 0.5, 0.2497], ["Pd", "2g", 0, 0.5, 0.7478], ["Ga", "1b", 0.5, 0.5, 0], ["Al", "1d", 0, 0, 0.5]], "relaxed_in": "r²SCAN", "starting_structure": "a calculated one from the Open Quantum Materials Database"}, "ground_state": {"method": "r²SCAN", "program": "our DFT code", "energy_above_hull_meV_per_atom": 18, "magnetic_order": "ferromagnetic"}, "notes_on_the_results": {"notes": ["Within 1.5 eV of the Fermi level the density of states, per eV and atom and averaged over about 0.1 eV, is highest (1.87) at −1.20 eV. It stays above half of that from −2.33 to −0.63 eV, which reaches beyond those 1.5 eV. Within 1.5 eV of the Fermi level it is lowest (0.16) at +0.45 eV."]}, "run_times": {"this_property": ["Our DFT code, r²SCAN single point with density of states (8 atoms, 486 k-points, 2,816-point k-mesh for the density of states, spin-polarised): 50 s on 16 vCPUs (AMD EPYC)."]}}